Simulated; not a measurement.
{"formula": "Zn2GeSiN4", "space_group": "P2_1", "property": "infrared spectrum", "method": {"name": "r²SCAN, from the harmonic vibrations at Γ and the Born charges", "program": "dft", "known_error": "In our tests of r²SCAN on 200 measured infrared and Raman lines of 41 crystals, half of the frequencies were within 1.6% and nine in ten within 7%, soft ones worst, but no intensity was compared with a measurement."}, "notes": ["By symmetry, the optical modes are 23A + 22B, seen in both Raman and infrared spectra.", "Only a few kinds of bond are examined in naming a mode's motion, so it may also stretch others.", "The lines are at their harmonic, transverse frequencies. Stability away from Γ wasn't calculated. Intensities are areas, averaged over directions and for a mole of the formula as it's written. A relative one has the largest as 100. Brackets give the direction of the field that is absorbed. Only the main shares of the kinetic energy are given.", "The remaining notes are on the crystal's structure and ground state.", "The gap in r²SCAN is typically 20 to 30% too narrow, by our tests."], "caution": "Some of these results are doubtful; see the notes after them.", "values": {"infrared_active_lines": 45, "strongest_line_cm-1": 650, "its_intensity_km_per_mol": 884, "total_intensity_km_per_mol": 7626, "highest_polar_longitudinal_frequency_cm-1": 951, "lines": [{"frequency_cm-1": 138, "symmetry": "A (∥ b)", "relative_intensity": 0, "raman_active": true, "kinetic_energy": "Zn 80%"}, {"frequency_cm-1": 141, "symmetry": "A (∥ b)", "relative_intensity": 0, "raman_active": true, "kinetic_energy": "Zn 81%"}, {"frequency_cm-1": 142, "symmetry": "B (⊥ b)", "relative_intensity": 0, "raman_active": true, "kinetic_energy": "Zn 75%"}, {"frequency_cm-1": 161, "symmetry": "A (∥ b)", "relative_intensity": 0, "raman_active": true, "kinetic_energy": "Zn 92%"}, {"frequency_cm-1": 171, "symmetry": "B (⊥ b)", "relative_intensity": 0, "raman_active": true, "kinetic_energy": "Zn 83%"}, {"frequency_cm-1": 173, "symmetry": "B (⊥ b)", "relative_intensity": 0, "raman_active": true, "kinetic_energy": "Zn 83%"}, {"frequency_cm-1": 174, "symmetry": "A (∥ b)", "relative_intensity": 0, "raman_active": true, "kinetic_energy": "Zn 87%"}, {"frequency_cm-1": 191, "symmetry": "A (∥ b)", "relative_intensity": 0, "raman_active": true, "kinetic_energy": "Zn 87%"}, {"frequency_cm-1": 191, "symmetry": "B (⊥ b)", "relative_intensity": 0, "raman_active": true, "kinetic_energy": "Zn 97%"}, {"frequency_cm-1": 210, "symmetry": "A (∥ b)", "relative_intensity": 0, "raman_active": true, "kinetic_energy": "Ge 62%, Zn 27%"}, {"frequency_cm-1": 220, "symmetry": "B (⊥ b)", "relative_intensity": 4, "raman_active": true, "kinetic_energy": "Zn 54%, Ge 31%"}, {"frequency_cm-1": 221, "symmetry": "A (∥ b)", "relative_intensity": 0, "raman_active": true, "kinetic_energy": "Ge 58%, Zn 24%"}, {"frequency_cm-1": 250, "symmetry": "B (⊥ b)", "relative_intensity": 5, "raman_active": true, "kinetic_energy": "Zn 53%, Ge 37%"}, {"frequency_cm-1": 278, "symmetry": "A (∥ b)", "relative_intensity": 11, "raman_active": true, "kinetic_energy": "Si 38%, N 23%, Zn 23%"}, {"frequency_cm-1": 287, "symmetry": "A (∥ b)", "relative_intensity": 6, "raman_active": true, "kinetic_energy": "Ge 46%, Zn 29%"}, {"frequency_cm-1": 325, "symmetry": "B (⊥ b)", "relative_intensity": 9, "raman_active": true, "kinetic_energy": "Ge 58%, Zn 20%"}, {"frequency_cm-1": 328, "symmetry": "B (⊥ b)", "relative_intensity": 8, "raman_active": true, "kinetic_energy": "Ge 30%, Si 30%, N 23%"}, {"frequency_cm-1": 379, "symmetry": "B (⊥ b)", "relative_intensity": 20, "raman_active": true, "kinetic_energy": "N 37%, Si 28%, Ge 25%"}, {"frequency_cm-1": 417, "symmetry": "A (∥ b)", "relative_intensity": 0, "raman_active": true, "kinetic_energy": "N 46%, Si 40%"}, {"frequency_cm-1": 437, "symmetry": "A (∥ b)", "relative_intensity": 2, "raman_active": true, "kinetic_energy": "N 57%, Si 32%"}, {"frequency_cm-1": 465, "symmetry": "B (⊥ b)", "relative_intensity": 3, "raman_active": true, "kinetic_energy": "N 68%, Si 26%"}, {"frequency_cm-1": 466, "symmetry": "A (∥ b)", "relative_intensity": 0, "raman_active": true, "kinetic_energy": "N 76%"}, {"frequency_cm-1": 490, "symmetry": "B (⊥ b)", "relative_intensity": 43, "raman_active": true, "kinetic_energy": "N 80%"}, {"frequency_cm-1": 490, "symmetry": "A (∥ b)", "relative_intensity": 10, "raman_active": true, "kinetic_energy": "N 89%"}, {"frequency_cm-1": 515, "symmetry": "A (∥ b)", "relative_intensity": 71, "raman_active": true, "kinetic_energy": "N 67%, Si 29%"}, {"frequency_cm-1": 527, "symmetry": "B (⊥ b)", "relative_intensity": 36, "raman_active": true, "kinetic_energy": "N 95%"}, {"frequency_cm-1": 534, "symmetry": "B (⊥ b)", "relative_intensity": 44, "raman_active": true, "kinetic_energy": "N 78%, Si 15%"}, {"frequency_cm-1": 556, "symmetry": "A (∥ b)", "relative_intensity": 0, "raman_active": true, "kinetic_energy": "N 96%"}, {"frequency_cm-1": 588, "symmetry": "B (⊥ b)", "relative_intensity": 29, "raman_active": true, "kinetic_energy": "N 71%, Si 26%"}, {"frequency_cm-1": 593, "symmetry": "A (∥ b)", "relative_intensity": 17, "raman_active": true, "kinetic_energy": "N 86%"}, {"frequency_cm-1": 627, "symmetry": "A (∥ b)", "relative_intensity": 8, "raman_active": true, "kinetic_energy": "N 98%"}, {"frequency_cm-1": 639, "symmetry": "B (⊥ b)", "relative_intensity": 26, "raman_active": true, "kinetic_energy": "N 72%, Si 23%"}, {"frequency_cm-1": 644, "symmetry": "A (∥ b)", "relative_intensity": 87, "raman_active": true, "kinetic_energy": "N 66%, Si 31%"}, {"frequency_cm-1": 650, "symmetry": "B (⊥ b)", "relative_intensity": 100, "raman_active": true, "kinetic_energy": "N 84%", "motion": "stretches Ge–N"}, {"frequency_cm-1": 674, "symmetry": "B (⊥ b)", "relative_intensity": 6, "raman_active": true, "kinetic_energy": "N 88%"}, {"frequency_cm-1": 689, "symmetry": "A (∥ b)", "relative_intensity": 0, "raman_active": true, "kinetic_energy": "N 85%", "motion": "stretches Ge–N"}, {"frequency_cm-1": 734, "symmetry": "B (⊥ b)", "relative_intensity": 34, "raman_active": true, "kinetic_energy": "N 67%, Si 32%", "motion": "stretches Si–N"}, {"frequency_cm-1": 778, "symmetry": "A (∥ b)", "relative_intensity": 23, "raman_active": true, "kinetic_energy": "N 92%", "motion": "stretches Ge–N"}, {"frequency_cm-1": 796, "symmetry": "B (⊥ b)", "relative_intensity": 22, "raman_active": true, "kinetic_energy": "N 94%", "motion": "stretches Ge–N"}, {"frequency_cm-1": 819, "symmetry": "B (⊥ b)", "relative_intensity": 93, "raman_active": true, "kinetic_energy": "N 81%, Si 18%", "motion": "stretches Si–N"}, {"frequency_cm-1": 821, "symmetry": "A (∥ b)", "relative_intensity": 1, "raman_active": true, "kinetic_energy": "N 75%, Si 24%", "motion": "stretches Si–N"}, {"frequency_cm-1": 839, "symmetry": "B (⊥ b)", "relative_intensity": 44, "raman_active": true, "kinetic_energy": "N 90%", "motion": "stretches Si–N and Ge–N"}, {"frequency_cm-1": 859, "symmetry": "A (∥ b)", "relative_intensity": 2, "raman_active": true, "kinetic_energy": "N 83%, Si 16%", "motion": "stretches Si–N"}, {"frequency_cm-1": 882, "symmetry": "A (∥ b)", "relative_intensity": 62, "raman_active": true, "kinetic_energy": "N 82%, Si 18%", "motion": "stretches Si–N"}, {"frequency_cm-1": 899, "symmetry": "B (⊥ b)", "relative_intensity": 37, "raman_active": true, "kinetic_energy": "N 86%", "motion": "stretches Si–N"}]}, "structure": {"cell": {"a": 5.343, "b": 5.098, "c": 6.342, "beta": 90.25}, "sites": [["Zn", "2a", 0.0787, 0, 0.3721], ["Zn", "2a", 0.4106, 0.5009, 0.8788], ["Ge", "2a", 0.4245, 0.503, 0.3704], ["Si", "2a", 0.0742, -0.0011, 0.8786], ["N", "2a", 0.0573, 0.3423, 0.9035], ["N", "2a", 0.091, 0.4007, 0.3482], ["N", "2a", 0.3864, 0.8991, 0.8603], ["N", "2a", 0.4361, 0.8653, 0.3879]], "relaxed_in": "r²SCAN", "starting_structure": "a calculated one from the Materials Project"}, "ground_state": {"method": "r²SCAN", "program": "dft", "energy_above_hull_meV_per_atom": 6, "magnetic_order": "none"}, "notes_on_the_results": {"notes": ["The second strongest line, at 819 cm⁻¹, is 93% as strong as the strongest, so a small error could make them change places.", "The Born charges, as means over directions and each element's atoms, are 1.99 for Zn, 3.20 for Ge, 3.22 for Si and −2.60 for N. A line's dipole needn't follow from the mean Born charges, since their principal values run from −3.28 to −2.17 for N."]}, "run_times": {"this_property": ["r²SCAN DFPT Γ-point phonons, permittivity and Born charges with their ground state (16 atoms, 54 k-points, further k-points of its own for the field's response): 1.7 min on 4 vCPUs (Intel Xeon 6975P-C)."]}}